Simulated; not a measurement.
{"formula": "Eu3U2O10", "space_group": "C2/m", "property": "magnetic ground state among collinear orders", "method": {"name": "r²SCAN", "program": "dft", "known_error": "On compounds whose moments are Eu's in our tests, it told rightly whether a magnet has a net moment or is an antiferromagnet in 40 of 65, gave a net moment to 25 of the 51 antiferromagnets, and gave moments to all 6 that have no magnetic order. Its competing phases and elements may have used any of our builds. Put on one zero, their energies agreed within 0.13 meV per atom in nine of ten, but about one magnetic run in fifty ended in another state."}, "notes": ["The moments are spins alone, and a site's is that within a sphere whose radius is about 0.4 of its atom's shortest bond.", "A label such as Eu1 counts that element's sites, in the structure's order.", "The values with spin–orbit coupling rest on a further run, with no atom moved and the spins started along c. All the others leave it out.", "The polarisation is averaged over about 0.1 eV.", "r²SCAN can make the volume of a compound of divalent Eu 5% too small. It also binds trivalent Eu too weakly, by about 0.6 eV for each Eu atom beyond its usual error, in our test against measurement.", "r²SCAN can choose the wrong magnetic order in a metal."], "caution": "Some of these results are doubtful; see the notes after them.", "structure": {"cell": {"a": 11.846, "b": 5.4, "c": 8.38, "beta": 132.75}, "sites": [["Eu", "2a", 0, 0, 0], ["Eu", "4i", 0.3987, 0, 0.5966], ["U", "4i", 0.1953, 0, 0.7936], ["O", "4h", 0, 0.2255, 0.5], ["O", "8j", 0.1087, 0.2468, 0.8922], ["O", "8j", 0.208, 0.2638, 0.2869]], "relaxed_in": "r²SCAN", "starting_structure": "a guess, made by putting other elements into another crystal's structure, and relaxing or resizing it with learned potentials"}, "values": {"magnetic_order": "ferromagnetic", "kind_of_order_is_decided_in_this_method": true, "net_moment_μB_per_formula_unit": 19.0, "magnetisation_T": 1.12, "site_moments_μB": {"Eu1": 6.15, "Eu2": 6.12, "U": 0.23, "O1": -0.06, "O2": -0.05, "O3": -0.06}, "spin_polarisation_at_fermi_level_percent": 100, "whole_band_gap_of_the_insulating_spin_eV": 2.47, "with_spin_orbit": {"sizes_of_spin_moments_μB": {"Eu": 6.09, "U": 0.2}, "net_spin_moment_μB_per_formula_unit": 18.86}, "without_it_on_the_same_k_points": {"sizes_of_spin_moments_μB": {"Eu": 6.13, "U": 0.22}, "net_spin_moment_μB_per_formula_unit": 19.0}, "list_of_orders": [{"order": "parallel spins", "energy_meV_per_magnetic_atom": 0}, {"order": "spins opposed in none of the Eu2–Eu2 pairs at 3.70 Å, all at 3.82 Å and all of the Eu1–Eu2 pairs at 3.83 Å", "energy_meV_per_magnetic_atom": 7.4}, {"order": "spins opposed in none of the Eu2–Eu2 pairs at 3.70 Å, none at 3.82 Å and all of the Eu1–Eu2 pairs at 3.83 Å", "energy_meV_per_magnetic_atom": 7.6}, {"order": "spins opposed in all of the Eu2–Eu2 pairs at 3.70 Å, all at 3.82 Å and none of the Eu1–Eu2 pairs at 3.83 Å", "energy_meV_per_magnetic_atom": 14.2}]}, "ground_state": {"method": "r²SCAN", "program": "dft", "energy_above_hull_meV_per_atom": 6}, "notes_on_the_results": {"notes": ["By their coarse meshes of k-points, the list's energies can be several meV off.", "In a separate calculation of its elastic constants at 0 K, a strain lowered the structure's energy, so it came out mechanically unstable. These values are for it undistorted.", "Its Eu has a moment of about 6 μB, which marks it as trivalent, or nearly so. The real trivalent ion has no moment in its ground state, since its orbital moment, which is left out here, cancels its spin. r²SCAN also puts its one empty majority-spin 4f level at or just above the Fermi level, which closes any real gap or makes it far too narrow.", "This is the lowest state found from 14 collinear starts. The list's distances and energies, per Eu, are from rougher runs with fewer k-points, on the structure relaxed from parallel spins. With the full k-points, and relaxed only where that promised a gain, the best other state lies 7.4 meV per Eu higher. The list leaves out further states, from +7.9 up.", "It is a half-metal, with its gap in the minority spin. r²SCAN puts europium's filled 4f states too high, which often closes a gap, and then makes its magnetic order and spin polarisation unreliable. In that functional the crystal's electrons nearly fill whole bands, so the real one may well be a semiconductor."]}}